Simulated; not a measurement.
{"material": "amorphous Ag₂₁Sb₇S₇₂", "nominal_atomic_percent": {"Ag": 21.0, "S": 72.0, "Sb": 7.0}, "how_its_cells_were_made": "The learned potential PET-MAD-S 1.6 cooled 6 melts of about 100 atoms (starting temperature 800 to 1000 K) at 9.2 to 11 K/ps, under 1 GPa and with its pressure corrected to DFT's, to 45% of their starting temperature, and then to 300 K in a few ps. VASP, in r²SCAN+rVV10 without spin, then relaxed each glass's atoms and volume at 0 K. The melts were cooled under a load, which was chosen to bring six trial glasses near their measured densities. So fast a quench leaves more disorder than a real glass has, and the composition may really crystallise or unmix.", "cell": "Number 5 of 6. One cell's values scatter about the glass's.", "atoms_in_the_cell": {"Ag": 21, "S": 72, "Sb": 7}, "structure": {"method": "A learned potential's quench, last relaxed in r²SCAN+rVV10 by our DFT code.", "cubic_cell_side_angstrom": 13.244, "positions_angstrom": {"Ag": [[7.59, 8.79, 11.62], [4.02, 2.75, 4.21], [13.21, 10.42, 1.28], [8.53, 9.15, 8.84], [6.99, 3.03, 2.44], [7.62, 3.4, 12.03], [8.9, 11.66, 7.36], [10.11, 3.6, 5.38], [11.09, 0.34, 2.39], [8.8, 0.22, 9.81], [3.09, 3.46, 0.14], [12.69, 0.59, 5.1], [10.56, 5.99, 7.18], [0.32, 6.08, 7.01], [6.04, 1.49, 7.57], [1.65, 10.94, 5.11], [8.55, 7.13, 1.02], [3.18, 5.02, 7.51], [1.3, 0.72, 9.08], [0.56, 3.13, 1.83], [12.33, 3.46, 7.02]], "S": [[1.37, 12.9, 6.6], [10.18, 8.02, 11.38], [6.99, 6.53, 10.7], [11.17, 3.53, 9.29], [2.03, 13.23, 2.42], [11.24, 7.37, 13.04], [4.74, 9.75, 10.2], [4.7, 11.59, 2.25], [1.64, 3.43, 5.18], [10.51, 5.91, 4.71], [3.07, 7.22, 8.82], [2.54, 7.97, 13.01], [12.31, 6.79, 8.92], [7.6, 3.56, 4.74], [12.71, 1.17, 0.71], [10.64, 4.39, 0.99], [6.49, 12.24, 7.66], [4.55, 5.95, 3.46], [4.9, 4.41, 2.23], [1.78, 6.03, 13.05], [8.33, 8.18, 5.66], [11.3, 0.3, 8.63], [5.45, 8.91, 4.02], [11.39, 11.73, 7.72], [1.91, 12.33, 0.66], [8.59, 6.64, 4.36], [3.81, 11.37, 9.12], [1.07, 9.25, 12.51], [4.47, 13.17, 5.22], [6.02, 5.33, 11.98], [1.36, 3.2, 8.37], [7.57, 9.35, 0.81], [1.13, 4.18, 10.18], [8.23, 7.23, 7.51], [5.7, 7.51, 2.58], [2.02, 8.38, 7.4], [12.13, 8.7, 8.23], [4.87, 8.31, 8.81], [3.83, 10.1, 3.46], [3.17, 0.73, 6.59], [12.51, 11.83, 3.48], [13.02, 3.02, 4.39], [12.4, 0.06, 10.42], [13.05, 6.77, 2.33], [2.73, 12.37, 10.49], [6.07, 1.83, 0.43], [10.61, 8.91, 2.8], [5.38, 11.51, 6.08], [1.37, 5.54, 1.84], [10.25, 1.22, 5.8], [11.11, 11.25, 13.21], [8.33, 2.21, 8.34], [0.89, 8.49, 2.81], [4.73, 2.69, 10.07], [2.97, 1.83, 2.17], [6.22, 12.8, 11.1], [4.9, 3.48, 6.46], [9.73, 4.85, 9.59], [11.55, 5.34, 12.65], [8.91, 10.94, 10.36], [8.79, 11.28, 4.75], [0.8, 9.6, 8.45], [7.85, 3.81, 9.44], [3.95, 11.28, 0.45], [1.8, 5.47, 5.23], [9.19, 1.46, 12.1], [1.12, 2.8, 11.64], [0.42, 8.79, 4.78], [8.62, 4.73, 0.89], [8.78, 1.16, 2.47], [6.41, 4.74, 5.81], [4.24, 4.41, 11.1]], "Sb": [[11.25, 10.2, 4.8], [4.32, 0.88, 11.8], [11.81, 2.11, 11.97], [11.23, 10.28, 10.94], [8.2, 0.42, 4.76], [9.33, 10.72, 1.75], [7.59, 13.21, 0.01]]}}, "density": {"method": "The volume that VASP's r²SCAN+rVV10 gave after the learned potential's quench.", "known_error": "It was about 4% under the measured density in 32 chalcogenide glasses and films.", "g_per_cm3": 3.88}, "thermal_conductivity": {"method": "Calculated by the harmonic theory of Allen and Feldman, in r²SCAN+rVV10 without spin, by our plane-wave PAW DFT code. That relaxed the cell's atoms again at its volume, to 0.003 eV/Å, and found its force constants by perturbation theory, at 420 eV and Γ. They were interpolated to 4×4×4 wavevectors. The long-ranged forces of the Born charges are left out in this cell, where the filled and empty levels at that k-point, which may be a defect's, lie within 0.5 eV, and the levels there are smeared by 0.05 eV. A mode's diffusivity sums its couplings to the others by the heat flux, and we gave that sum's delta function a Gaussian's standard deviation of 0.49 meV, which is four spacings of the lower half of the modes. The modes have Bose–Einstein statistics, and the structure is frozen at every temperature. Anharmonicity, the long free paths of sound waves, any electrons' heat and a film's interfaces are left out.", "known_error": "It usually reads low, and it failed its check on changes. For about 35 chalcogenide glasses and films at room temperature, it gave a median of about 0.75 of the measured value, and 0.6 to 1.15 for eight in ten. Most bulk selenides read about 0.7, as did Ge₂Sb₂Te₅, the best-measured film, while one laboratory's films and two Te-rich glasses mostly read high. It followed the changes among bulk Ge–Ga–Se glasses, but among like tellurides it did worse than assuming none. Other temperatures are unchecked, and many such glasses soften or crystallise below 600 K.", "cautions": ["Some of these results are doubtful; see the notes after them."], "at_300_k_w_per_m_k": 0.202, "along_x_y_and_z_at_300_k_w_per_m_k": [0.195, 0.224, 0.189], "by_temperature_w_per_m_k": {"100 K": 0.175, "150 K": 0.19, "200 K": 0.197, "250 K": 0.2, "300 K": 0.202, "400 K": 0.204, "500 K": 0.205, "600 K": 0.206}, "notes_on_the_results": {"cautions": ["In this cell, some interpolated modes away from Γ are imaginary, and are left out."]}}, "run_times": ["r²SCAN+rVV10 relaxation, perturbation theory and Allen–Feldman sums in our DFT code (100 atoms): 738 s on 16 vCPUs (AMD EPYC)."]}